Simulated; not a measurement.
{"formula": "C4H7ClN2Na2O4S", "space_group": "Imma", "property": "point defect", "of": {"defect": "S vacancy"}, "method": {"name": "HSE06 supercell at one k-point, with the atoms held where r²SCAN+rVV10 left them after a search in PBEsol, and corrected for its size", "program": "VASP 6.6.1, with our DFT code for the band gap and the permittivities, and pydefect 0.10.1 for the correction", "known_error": "Seven anion vacancies' levels were 0.5 eV from measured ones on average."}, "notes": ["Charges from +2 to −2 were calculated, in a supercell of 84 atoms whose images lie 10.0 Å apart. There, at one mean-value k-point, away from Γ, VASP relaxed eleven defect structures with PBEsol, and then, with r²SCAN+rVV10, the best at each charge that the defect held. A relaxation stops, often at its first step in the second functional, once it is predicted to gain under 4 meV more in the first or 8 meV in the second, and that gain is counted. One that runs out of steps may have up to 50 meV left. The size correction (after Kumagai and Oba) uses a static permittivity of 3.9 to 5.4 by axis.", "The remaining notes are on the crystal's structure and ground state.", "The gap in r²SCAN+rVV10 is typically 20 to 30% too narrow, by our tests."], "caution": "Some of these results are doubtful; see the notes after them.", "structure": {"cell": {"a": 6.419, "b": 16.696, "c": 8.745}, "sites": [["Na", "8g", 0.25, 0.0061, 0.25], ["C", "4e", 0, 0.25, 0.0371], ["C", "4e", 0, 0.25, 0.3585], ["C", "8h", 0, 0.1773, 0.279], ["O", "8h", 0, 0.0812, 0.6475], ["O", "8h", 0, 0.1078, 0.3363], ["N", "8h", 0, 0.1816, 0.1198], ["H", "4e", 0, 0.25, 0.4821], ["H", "8h", 0, 0.0964, 0.539], ["H", "8h", 0, 0.1307, 0.7064], ["H", "8h", 0, 0.1284, 0.0616], ["S", "4e", 0, 0.25, 0.8459], ["Cl", "4a", 0, 0, 0]], "relaxed_in": "r²SCAN+rVV10", "starting_structure": "a measured one from the Crystallography Open Database"}, "values": {"host_band_gap_eV": 3.85, "stable_charges": [0], "transition_levels": []}, "ground_state": {"method": "r²SCAN+rVV10", "program": "our DFT code", "energy_above_hull_meV_per_atom": 73, "magnetic_order": "none"}, "notes_on_the_results": {"notes": ["VASP then ran HSE06 on three of the defect's structures and on the perfect cell, with the atoms held. Those are the states that were stable in r²SCAN or might become so, and the hybrid hasn't tested any other charge. The valence-band top is the perfect cell's highest level, moved by r²SCAN's step from its k-point to the true top, and the gap of 3.8 eV is HSE06's by our DFT code.", "The defect is neutral at every Fermi level, with no level found in the gap. No positive state was found to be stable in the gap (though the crossing (+1/0) lies only 0.09 eV inside the valence band). No negative state was found to be stable in the gap (though the crossing (0/−2) lies only 0.22 eV inside the conduction band).", "Counting from the valence-band top, the study from r²SCAN+rVV10's energies, in the same gap, has (+1/0) at 0.04 eV.", "At a charge of 0, its nearest C (at first 1.67 Å away) moves about 0.1 Å inwards.", "At a charge of −2, HSE06 leaves a force of 1.4 eV/Å, net of any in the perfect cell, on an atom of a localised state that misses being stable by 0.44 eV, so that state might gain up to some tenths of an eV by relaxing.", "HSE06 often makes so wide a gap too narrow, by a few tenths of an eV or, in the widest, by over 2 eV, so levels may lie further from one edge or both than is given, and one just inside the true gap may be missed."]}, "run_times": {"this_property": ["Our DFT code, r²SCAN single point (42 atoms, 24 k-points): 13 s on 4 vCPUs (AMD EPYC).", "Our DFT code, r²SCAN single point (42 atoms, 96 k-points): 10 s on 16 vCPUs (AMD EPYC).", "Our DFT code, r²SCAN single point with band energies (42 atoms, 24 k-points, bands at 46 k-points): 16 s on 16 vCPUs (AMD EPYC).", "Our DFT code, r²SCAN single point with band energies (42 atoms, 24 k-points, bands at 4 k-points): 13 s on 4 vCPUs (AMD EPYC).", "Our DFT code, HSE06 single point (42 atoms, 16 k-points): 80 s on 16 vCPUs (AMD EPYC).", "Our DFT code, r²SCAN single point with band energies (42 atoms, 48 k-points, bands at 4 k-points): 7 s on 16 vCPUs (AMD EPYC).", "Our DFT code, r²SCAN DFPT Γ-point phonons, permittivity and Born charges with their ground state (42 atoms, 24 k-points, further k-points of its own for the field's response): 86 s on 16 vCPUs (AMD EPYC).", "pydefect, finite-size charge corrections, 15 runs: 2 to 4 s each on 4 vCPUs, summing to 36 s.", "Its runs, timed or not, include those on the perfect crystal, and the semilocal search for the defect's structures."]}}